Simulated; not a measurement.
{"formula": "Sr2Ru3O10", "space_group": "P-1", "property": "refractive index and optical absorption", "method": {"name": "r²SCAN by independent particles, moved to HSE06's gap, without excitons, local fields, phonons or spin–orbit coupling", "program": "dft", "known_error": "We have no test on magnets, and in our tests on 54 other crystals with direct gaps over 1.2 eV, it missed the refractive index measured below the gap by 3% on average."}, "notes": ["The onsets share the error of HSE06's gap. In our one test on a magnet of a 4d or 5d metal HSE06's gap was about 2 eV wider than the measured one, and in 44 magnetic insulators of 3d metals it missed by 0.7 eV on average.", "Coordinates of k are in the reciprocal axes of the conventional cell.", "The remaining notes are on the crystal's structure and ground state.", "r²SCAN can choose the wrong magnetic order, or give one to a crystal that really has none."], "caution": "Some of these results are doubtful; see the notes after them.", "values": {"refractive_index_at_long_wavelengths": 3.22, "electronic_permittivity": 10.4, "refractive_index_at_589_nm": 3.42, "refractive_index_at_589_nm_by_polarisation": {"at 9° from c": 3.29, "at 36° from b": 3.38, "at 34° from a": 3.62}, "birefringence_at_long_wavelengths": 0.342, "birefringence_at_589_nm": 0.33, "abbe_number": null, "onset_of_direct_absorption_at_1_per_μm_eV": 1.23, "onset_above_band_gap_eV": 0.02, "onset_of_direct_absorption_at_10_per_μm_eV": 1.23, "direct_absorption_at_589_nm_per_μm": 23, "efficiency_of_an_ideal_solar_cell_0.5_μm_thick_by_direct_absorption_percent": 32.4}, "structure": {"cell": {"a": 5.69, "b": 7.698, "c": 9.467, "alpha": 69.17, "beta": 73.08, "gamma": 89.65}, "sites": [["Sr", "2i", 0.1117, 0.7286, 0.2799], ["Sr", "2i", 0.2124, 0.3031, 0.0789], ["Ru", "2i", 0.2641, 0.0022, 0.4993], ["Ru", "2i", 0.3165, 0.9743, 0.8676], ["Ru", "2i", 0.4098, 0.5181, 0.6687], ["O", "1a", 0, 0, 0], ["O", "1d", 0.5, 0, 0], ["O", "2i", 0.0139, 0.1659, 0.4668], ["O", "2i", 0.1217, 0.5369, 0.7961], ["O", "2i", 0.1485, 0.9702, 0.721], ["O", "2i", 0.2798, 0.721, 0.9685], ["O", "2i", 0.2841, 0.5067, 0.5036], ["O", "2i", 0.36, 0.0271, 0.2772], ["O", "2i", 0.3601, 0.2571, 0.7726], ["O", "2i", 0.3705, 0.4599, 0.2363], ["O", "2i", 0.4774, 0.8, 0.5481]], "relaxed_in": "r²SCAN", "starting_structure": "a calculated one from the Alexandria database"}, "ground_state": {"method": "r²SCAN", "program": "dft", "energy_above_hull_meV_per_atom": 47, "magnetic_order": "antiferromagnetic"}, "notes_on_the_results": {"notes": ["Every transition is moved up by 1.03 eV, which makes the least direct gap 1.23 eV, as in HSE06. The band gap in HSE06 is 1.20 eV, and without phonons nothing is absorbed between the two.", "The transition across r²SCAN's least direct gap, at a point near k = (−0.03, 0.01, 0.32), is weak: its Kane energy 2|p|²/m is 0.02 eV, as a mean over polarisations. The first transition at that point whose mean Kane energy is 1 eV or more lies 1.48 eV higher. But absorption is strong just above that gap, so the transition across the least direct gap doesn't describe the edge.", "Up to 8 eV, the mean ε₂, smoothed, has peaks of 11 at 2.6 eV and 7.6 at 3.9 eV.", "Light of 589 nm lies above the direct gap, so the index there is the real part of a complex one, which we haven't tested and which can change fast with the wavelength. The mean index doesn't rise from 656 nm to 486, where it is 3.67 and 3.65, so it has no Abbe number.", "Sunlight (AM1.5G) offers 39.7 mA/cm² above the band gap of 1.20 eV, of which a film 500 nm thick on a mirror, with no reflection at its front, absorbs 38.7. With only the radiative loss of a perfect absorber with that gap, a film's efficiency would be 32.4%. That is as uncertain as the absorption near the edge.", "The shift exceeds the gap that it corrects, so the strength of the absorption near the edge is uncertain. Where that absorption is strong, the index is uncertain too, even at long wavelengths. In a magnet one shift for all transitions is crude, and those within an ion's own shell, which colour many such crystals, are missing.", "HSE06 can hold up moments and open a false gap in a compound of a 4d or 5d metal that is really a metal, as many ruthenates and molybdates are.", "The remaining notes are on the crystal's structure and ground state.", "The crystal's relaxation began in space group C2/m with 30 atoms in the primitive cell, and didn't keep that symmetry.", "Without a U, the gap in r²SCAN of a compound with moments on an open d shell can be several times too narrow.", "The ground state leaves out spin–orbit coupling, which is strong on Ru, and can change or remove the moments, and with them the order and any gap."]}, "run_times": {"this_property": ["HSE06 single point with band energies (30 atoms, 36 k-points, bands at 10 k-points, spin-polarised): 4.0 min on 32 vCPUs (AMD EPYC).", "r²SCAN single point with independent-particle optics, 2 runs (30 atoms, 324 k-points, spin-polarised): 34 min (1 k-point for the optics, 85 empty bands) and 2.5 h (133 empty bands) on 16 vCPUs (AMD EPYC).", "Together these used 52 vCPU-hours."]}}